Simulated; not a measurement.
{"formula": "Bi5Nb3O15", "space_group": "Pnc2", "property": "second-order optical susceptibility", "method": {"name": "r²SCAN perturbation theory to third order, for the electrons at low frequency with the ions held, on the structure from r²SCAN+rVV10", "program": "The DFT code, with our own scripts for the figures over directions", "known_error": "In our tests on 17 crystals with gaps over 1.5 eV in r²SCAN, a main entry was typically 15% from the one measured with infrared light and at worst 3 times it, in NaNO₂, and small entries were far rougher."}, "notes": ["The response has local fields but no excitons, and keeps r²SCAN's own gap, which is about 1.7 eV on its k-mesh, though a mesh can miss the band edges.", "d is half of χ⁽²⁾, in Voigt's notation with x, y and z along a, b and c. Symmetry, and Kleinman's at low frequency, gives the entries that aren't listed, and all change sign in the inverted crystal.", "A powder's d is Kurtz and Perry's root mean square over orientations, which ignores phase matching. The largest d is a size, without its sign.", "Where a cation has a lone pair, as Pb, Bi and Sn can, r²SCAN can greatly overstate the polar distortion, as it did in PbTiO₃ and Sn₂P₂S₆.", "The tests that give the known error had no compound of Bi.", "The values leave out spin–orbit coupling.", "The remaining notes are on the crystal's structure and ground state.", "The gap in r²SCAN+rVV10 is typically 20 to 30% too narrow, by our tests."], "caution": "Some of these results are doubtful; see the notes after them.", "values": {"powder_d_pm_per_V": 5.16, "largest_d_with_pump_and_harmonic_polarised_alike_pm_per_V": 9.72, "light_polarised_for_that_d": "along c", "d_pm_per_V": {"d33": 9.72, "d32": 2.45, "d31": 1.79}, "refractive_indices_for_light_polarised": {"along a": 2.312, "along b": 2.432, "along c": 2.357}, "miller_ratio_pm_per_V": 0.053}, "structure": {"cell": {"a": 21.428, "b": 5.459, "c": 5.53}, "sites": [["Bi", "2a", 0, 0, 0], ["Bi", "4c", 0.257, 0.0097, 0.0581], ["Bi", "4c", 0.3765, 0.5206, 0.0155], ["Nb", "2b", 0.5, 0, 0.0751], ["Nb", "4c", 0.1093, 0.0004, 0.5808], ["O", "2a", 0, 0, 0.6177], ["O", "4c", 0.0904, 0.771, 0.8681], ["O", "4c", 0.0885, 0.2445, 0.853], ["O", "4c", 0.1919, 0.0082, 0.5864], ["O", "4c", 0.3063, 0.7496, 0.3251], ["O", "4c", 0.3084, 0.2444, 0.3134], ["O", "4c", 0.4117, 0.5922, 0.6356], ["O", "4c", 0.4804, 0.2458, 0.3635]], "relaxed_in": "r²SCAN+rVV10", "starting_structure": "a calculated one from the Materials Project"}, "ground_state": {"method": "r²SCAN+rVV10", "program": "dft", "energy_above_hull_meV_per_atom": 14, "magnetic_order": "none"}, "notes_on_the_results": {"notes": ["Miller's ratio is the powder's d over the cube of the mean linear susceptibility. The run bounds its own numerical error at 0.01 pm/V in an entry of d.", "A vibration at Γ is imaginary, at 133i cm⁻¹, so in r²SCAN+rVV10 the crystal would distort, unless zero-point motion or heat holds it. The values are for the structure as it stands."]}, "run_times": {"this_property": ["r²SCAN DFPT Raman tensors and χ⁽²⁾ with their ground state (46 atoms, 40 k-points, further k-points of its own for the field's response): 8.0 min on 16 vCPUs (AMD EPYC)."]}}